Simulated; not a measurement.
{"formula": "La2CoCu", "space_group": "Amm2", "property": "magnetic ground state among collinear orders", "method": {"name": "r²SCAN", "program": "dft", "known_error": "On metals of V to Ni other than oxides and halides in our tests, it told rightly whether a magnet has a net moment or is an antiferromagnet in 82 of 96, made strong magnets' net moments 14% too large on average, and gave moments to 13 of 22 that have no magnetic order. Its competing phases and elements may have used any of our builds. Put on one zero, their energies agreed within 0.13 meV per atom in nine of ten, but about one magnetic run in fifty ended in another state."}, "notes": ["The moments are spins alone, and a site's is that within a sphere whose radius is about 0.4 of its atom's shortest bond.", "A label such as La1 counts that element's sites, in the structure's order.", "r²SCAN puts the magnetic metals Cr, Fe and Co too low in energy beside many of their compounds, so one that has been made can seem unstable, most of all where that element is among its competing phases.", "Plain r²SCAN's moments in the antiferromagnetic metals that we tested were about right where the measured ones are large, but 1 to 2 μB too high where those are about 2 μB or less. Plain r²SCAN also gives moments, small or large, to many metals that have no magnetic order."], "caution": "Some of these results are doubtful; see the notes after them.", "values": {"magnetic_order": "antiferromagnetic", "kind_of_order_is_decided_in_this_method": true, "net_moment_μB_per_formula_unit": 0.0, "site_moments_μB": {"La1": [0.03, -0.03], "Co": [1.5, -1.5]}, "list_of_orders": [{"order": "spins opposed in none of the Co–Co pairs at 3.88 Å, half at 4.61 Å and all at 5.77 Å", "energy_meV_per_magnetic_atom": -22}, {"order": "the ground state's order (spins opposed in none of the Co–Co pairs at 3.88 Å, all at 4.61 Å and all at 5.77 Å)", "energy_meV_per_magnetic_atom": -19.5}, {"order": "spins opposed in none of the Co–Co pairs at 3.88 Å, none at 4.61 Å and all at 5.77 Å", "energy_meV_per_magnetic_atom": -8.8}, {"order": "parallel spins", "energy_meV_per_magnetic_atom": 0}, {"order": "spins opposed in all of the Co–Co pairs at 3.88 Å, none at 4.61 Å and half at 5.77 Å", "energy_meV_per_magnetic_atom": 40}]}, "structure": {"cell": {"a": 4.611, "b": 3.833, "c": 10.863}, "sites": [["La", "2a", 0, 0, 0], ["La", "2b", 0.5, 0, 0.2775], ["Co", "2a", 0, 0, 0.713], ["Cu", "2b", 0.5, 0, 0.5729]], "relaxed_in": "r²SCAN", "starting_structure": "a calculated one from the Alexandria database"}, "ground_state": {"method": "r²SCAN", "program": "dft", "energy_above_hull_meV_per_atom": 97}, "notes_on_the_results": {"notes": ["By their coarse meshes of k-points, the list's energies can be several meV off.", "Spins are parallel out to 3.83 Å, and opposed in all of the Co–Co pairs at 4.61 Å and in all at 5.76 Å. The spins form alternating (102) layers, 3.5 Å apart.", "This is the lowest state found from eight collinear starts. The list's distances and energies, per Co, are from rougher runs with fewer k-points, on the structure relaxed from parallel spins. With the two compared states relaxed and with the full k-points, this state lies 38 meV per Co below parallel spins. The order that is lowest in the list has no final run to set against this one, so the pattern of the opposed spins is in doubt. The list leaves out further states, from +7.8 up."]}}